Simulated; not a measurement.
{"formula": "Rb2IrBrCl5", "space_group": "I4mm", "property": "Bader charges", "method": {"name": "r²SCAN+rVV10, with Bader's analysis of the density", "program": "our DFT code", "known_error": "In our tests on over 100 crystals, our DFT code's and VASP's mean charges of an element differed by 0.01 e in the median, and by about 0.3 e at most, in perchlorates, where our DFT code's match a calculation with all the electrons."}, "notes": ["A Bader charge is not an oxidation state: in a salt it's usually smaller, and in an alloy it also counts how the atoms share the space.", "Our own script averages the atoms' charges, and gives any maximum of the density on a bond between two like atoms of a non-metal or metalloid to those atoms.", "Electrons between the atoms, as in an electride, count as an atom's unless the density has a maximum there.", "The values leave out spin–orbit coupling.", "The remaining notes are on the crystal's structure and ground state.", "Without a U, r²SCAN+rVV10 can turn an insulating oxide or halide with moments into a metal.", "The magnetic orders were compared without spin–orbit coupling, which is strong on Ir, and can change which is lowest.", "r²SCAN+rVV10 can give a metal moments that are too large, or that the real one lacks, and can choose the wrong order."], "caution": "The crystal's structure or ground state is in some doubt; see the notes after the results.", "values": {"mean_charges_e": {"Rb": 0.87, "Ir": 1.16, "Br": -0.38, "Cl": -0.5}, "mean_basin_volumes_Å3": {"Rb": 26.2, "Ir": 14.3, "Br": 31.6, "Cl": 28.3}}, "structure": {"cell": {"a": 7.014, "c": 9.76}, "sites": [["Rb", "4b", 0, 0.5, 0], ["Ir", "2a", 0, 0, 0.2489], ["Br", "2a", 0, 0, -0.0028], ["Cl", "2a", 0, 0, 0.4884], ["Cl", "8c", 0.235, 0.235, 0.249]], "relaxed_in": "r²SCAN+rVV10", "starting_structure": "a calculated one from the Alexandria database"}, "ground_state": {"method": "r²SCAN+rVV10", "program": "our DFT code", "energy_above_hull_meV_per_atom": 4, "magnetic_order": "ferromagnetic", "kind_of_order_is_decided_in_this_method": false}, "notes_on_the_results": {"notes": ["The remaining notes are on the crystal's structure and ground state.", "The magnetic order is undecided, since the lowest states are too close to rank with confidence.", "The Ir ions lie on a symmetry axis and, by a rough count from the net moment, may have their d level partly filled. Uniform strains that split it led to no clearly lower state, but no run started from a Jahn–Teller distortion that alternates from ion to ion. So r²SCAN+rVV10 could have missed a gap that needs such a distortion, or an order of the orbitals or charges.", "Spin–orbit coupling takes the ground state's density of states at the Fermi level from 0.66 to 0.27 per eV per atom. So large a change may come from a sharp peak, and is then unreliable.", "Spin–orbit coupling takes the ground state's largest spin moment from 0.51 to 0.31 μB."]}, "run_times": {"this_property": ["Our DFT code, r²SCAN+rVV10 single point with Bader charges (9 atoms, 8×8×8 k-mesh, spin-polarised): 77 s on 16 vCPUs (Intel Xeon)."]}}